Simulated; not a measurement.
{"formula": "CrICl2", "space_group": "C2/m", "property": "relaxed structure and formation energy", "method": {"name": "r²SCAN+U+rVV10 (U = 1 eV on Cr)", "program": "dft", "known_error": "On oxides and halides with a U in our tests, it missed measured formation enthalpies by 0.03 eV per atom and volumes by 2% on average. Its competing phases and elements may have used any of our builds. Put on one zero, their energies agreed within 0.13 meV per atom in nine of ten, but about one magnetic run in fifty ended in another state."}, "notes": ["A learned potential took the relaxation's first steps, and DFT finished it. No distortion of lower symmetry was looked for, except any that an order of spins or orbitals brings, so the crystal may be unstable against one.", "The values with spin–orbit coupling rest on a further run, with no atom moved and the spins started along c. All the others leave it out.", "The hull is built from a list of measured and predicted phases of these elements, in the same method. Most of those were relaxed by a learned potential and then loosely by DFT, which in a few left the potential's cell as it was.", "The energies of the metals with a U, and of O₂, F₂ and Cl₂, each have a shift that is fitted to measured formation enthalpies.", "The formation energy is relative to Cr's fitted energy, solid I₂ and Cl₂'s fitted energy.", "Our list of phases has no other structure of this formula, so none was compared.", "Its gap is called direct or indirect in the zone of the magnetic cell, which is twice as large as the crystal's primitive cell and folds its bands.", "In our tests on five chlorides and bromides, the gap in r²SCAN with a U was up to 1.5 eV too narrow.", "r²SCAN+U+rVV10 can choose the wrong magnetic order, or give one to a crystal that really has none."], "structure": {"cell": {"a": 6.065, "b": 11.449, "c": 6.239, "beta": 102.55}, "sites": [["Cr", "4g", 0, 0.174, 0], ["I", "4i", 0.22, 0, 0.2552], ["Cl", "8j", 0.2311, 0.3154, 0.2209]], "relaxed_in": "r²SCAN+U+rVV10 (U = 1 eV on Cr)", "before_relaxation": {"source": "a calculated one, made by putting other elements into a structure from the Materials Project or the Crystallography Open Database and relaxing it with the learned potential PET-OMat", "space_group": "C2/m", "cell": {"a": 6.149, "b": 11.533, "c": 6.97, "beta": 104.53}, "sites": [["Cr", "4g", 0, 0.1737, 0], ["I", "4i", 0.221, 0, 0.2322], ["Cl", "8j", 0.2399, 0.3141, 0.1976]]}}, "values": {"formation_energy_eV_per_atom": -1.132, "energy_above_hull_meV_per_atom": 9, "band_gap_eV": 1.89, "gap_is_direct": false, "least_direct_gap_eV": 1.91, "density_g_per_cm3": 3.92, "volume_Å3_per_atom": 26.43, "magnetic_order": "antiferromagnetic", "kind_of_order_is_decided_in_this_method": true, "net_moment_μB_per_formula_unit": 0.0, "formation_energy_with_spin_orbit_eV_per_atom": -1.128, "band_gap_with_spin_orbit_eV": 1.81, "dimensions_of_bonding": 2, "is_polar": false, "nearest_neighbours_Å": {"Cr–Cl": 2.36, "Cr–I": 2.71}, "neighbours": {"Cr": "4 Cl (2 at 2.36 and 2 at 2.38 Å) and 2 I at 2.71 Å [CrCl₄I₂ octahedron, angles 85 to 94°]", "I": "2 Cr at 2.71 Å (94° apart)", "Cl": "2 Cr at 2.36 and 2.38 Å (95° apart)"}, "shortest_distances_of_other_pairs_Å": {"Cr–Cr": 3.5}, "lowest_mixture_of_other_formulas": [{"formula": "CrCl3", "space_group": "R-3", "share_of_atoms": 0.667, "formation_energy_eV_per_atom": -1.428, "structure_is_from": "the Materials Project"}, {"formula": "CrI3", "space_group": "P3_112", "share_of_atoms": 0.333, "formation_energy_eV_per_atom": -0.566, "structure_is_from": "the Materials Project"}], "energy_above_that_mixture_meV_per_atom": 9}, "measured": ["Measured on CrICl2 (phase not stated): formation enthalpy -100 kcal/mol (298 K)."], "notes_on_the_results": {"notes": ["Through its 2 I and 4 Cl, Cr shares edges with 3 Cr.", "The strongest bonds, judged by their lengths, form layers, and the shortest contact between those is Cl–Cl at 3.75 Å.", "Occupations of the d shells' natural orbitals, out of 1 for each spin, with U = 1 eV on Cr: Cr, majority 0.99 × 3, 0.47, 0.39 and minority 0.26, 0.25, 0.08 × 2, 0.07."]}, "run_times": {"relaxation_and_ground_state": ["r²SCAN+U+rVV10 single point (8 atoms, 45 k-points, spin-polarised): 10 s on 4 vCPUs (AMD EPYC 9R45).", "r²SCAN+U+rVV10 relaxation (8 atoms, 45 k-points, spin-polarised, 8 steps): 8 s on 16 vCPUs (AMD EPYC).", "r²SCAN+U+rVV10 relaxation (8 atoms, 45 k-points, spin-polarised, 2 steps): 12 s on 4 vCPUs (Intel Xeon Platinum 8488C).", "r²SCAN+U+rVV10 relaxation, 2 runs (spin-polarised, 2 steps): 4 s (16 atoms, 96 k-points) and 4 s (8 atoms, 192 k-points) on one H100 GPU.", "r²SCAN+U+rVV10 single point, 14 runs (light settings): from 9 s (8 atoms, 40 k-points, spin-polarised) to 23 s (16 atoms, 20 k-points, spin-polarised) on 4 vCPUs (Intel Xeon), summing to 3.2 min.", "r²SCAN+U+rVV10 single point, 13 runs (spin-polarised, light settings): from 6 s (16 atoms, 24 k-points) to 33 s (32 atoms, 12 k-points) on 16 vCPUs, summing to 3.1 min.", "r²SCAN+U+rVV10 single point with band energies, 3 runs (16 atoms, 96 k-points, spin-polarised): from 30 s (bands at 15 k-points) to 69 s (bands at 68 k-points) on 4 vCPUs, summing to 2.3 min.", "r²SCAN+U+rVV10 single point with band energies (16 atoms, 16 k-points, bands at 12 k-points, spin-polarised): 6 s on 16 vCPUs (AMD EPYC).", "r²SCAN+U+rVV10+SOC single point with band energies (16 atoms, 16 k-points, bands at 12 k-points): 8.6 min on 4 vCPUs (Intel Xeon 6975P-C).", "Together these used 1.9 vCPU-hours and 8 s of an H100."]}}